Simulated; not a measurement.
{"film": "amorphous In–Zn oxide (In:Zn = 5:1)", "defect": "an added H₂ molecule", "series": "H₂ molecules in amorphous In–Zn oxide (In:Zn = 5:1), from site to site", "method": "Plane-wave PAW DFT in our DFT code, at the one k-point (¼, ¼, ¼) and at the film's own fixed lattice. r²SCAN found the structures, with the middle of a smooth cutoff at 330 eV in the searches and then at 540 eV. HSE06, DD-PBE0 and HISS are single points at those structures, at 510 eV. DD-PBE0 has 1/ε∞ = 0.244 of exact exchange, by the film's calculated ε∞, and HISS is a double range-separated hybrid. An even number of electrons was relaxed without spin, and then tested for a lower magnetic state in r²SCAN, but in the hybrids only at saddles with a narrow gap. \"HSE06, relaxed\" is no single point, but has each structure converged again in HSE06. At each charge DFT relaxed starting structures about the site, and for a full shell that stayed there a learned potential proposed more. The lowest form at the site was taken, which needn't be the lowest in the cell. Where hops were searched, it then settled, step by step, into any lower minimum that it reaches with its electrons kept, either over less than 0.2 eV or, if that minimum is no hop away, by a way no higher than its lowest hop. Values are for the settled form unless they say otherwise. Only intact H₂ was searched, and a split pair may lie lower. Its turning is treated as a harmonic vibration, which is crude in a wide void. A formation energy has the Fermi level at the conduction edge, counts O from ½O₂ and H from ½H₂ at rest, and has Kumagai and Oba's correction for a charge's images. A level (q/q′) is the Fermi level at which those charges tie. Levels are counted from the same method's conduction edge in the perfect cell, with its atoms at rest, so a negative one is in the gap and a positive one in the band. That edge is at Γ, from a 2×2×2 mesh. Electrons that spread over more than a quarter of the atoms are the band's, and give no value. Atoms' shares and charges, lengths and harmonic wavenumbers are r²SCAN's. A free energy adds the ideal gas and three modes for each atom that comes or goes, and no other change in the film's vibrations or edges. To see whether the glass itself had relaxed, each full shell's form was undone, with any missing O put back in the best of up to 25 holes. A form one hop away wasn't, and may include such a gain. It's the end of one of the lowest few hops, and others may end lower. In, Ga and Zn count as bonded to O within 2.65, 2.35 and 2.5 Å, and to H within 2.45, 2.2 and 2.25. A bond to O is broken or made if it passes that by 0.15 Å on both sides. Coordinates are in Å from the O, the vacant site, the H or the middle of two H.", "film's_making": "The film is modelled by 7 cubic, periodic and stoichiometric cells of 174 atoms, with no surface and no hydrogen of their own. A learned potential cooled each from a melt, at 30 K/ps from 1,900 to 700 K, at no pressure. Most compositions were cooled more slowly, but those like this one then tend to crystallise. 1 more of this film's cells was dropped for beginning to crystallise. r²SCAN relaxed the cells to zero pressure, though a cube keeps a shear stress of about 1 GPa, and aged them: it put a vacancy (neutral, and +2) or a proton at each O, or a hydride beside each metal atom, relaxed, undid that and relaxed again, and kept any form that was over 0.04 eV lower with no O–O or metal–metal bond. A wider search can still find lower ones. A sputtered or ALD film isn't made so, and its structure may differ.", "known_errors": "At 34 sites r²SCAN's search was repeated with twice the effort and another seed. Of their 60 forms, 49 kept their energy within 0.05 eV. Seven came out lower, by up to 0.4 eV (about 30% of r²SCAN's gap), and four higher, by up to 0.75. Forms in five compositions were relaxed again in cells eight times as large, in r²SCAN at the lower cutoff and with no new search. Some bare vacancies then gave their electrons to the band, and fell by 0.4 to 1.5 eV (30% of r²SCAN's gap or more), so the small cell can hold forms that a film wouldn't. They were all three neutral ones whose filled level lay within 0.3 eV of the conduction edge, three of 13 from there to 0.7, and seven of nine at +1 within 0.6, but none of 13 deeper forms. With electrons kept at the defect, 39 levels moved by 0.05 eV (root mean square; 4% of that gap), and 81 formation energies by 0.06, but 20 others, in which more than five atoms move over 0.5 Å, by 0.18 (15%). At the same structures, 16 r²SCAN levels differed in VASP by 0.04 eV, and 40 formation energies by 0.07 (root mean squares; 3 and 5% of the gap). From each method's conduction edge, 29 levels lay on average 0.57 eV higher in r²SCAN than in the RPA with G₀W₀'s edge, and 0.40 higher in HSE06 (19 and 14% of G₀W₀'s gap). DD-PBE0's and HISS's differed from the RPA's by 2 and 5% of it (root mean squares), though their gaps are 17% wider.", "lab_check": "We found no measured energy of H₂ in such a film, so that is unchecked. In crystalline ZnO, r²SCAN's harmonic H–H stretch was 1.4% under the one that measured lines imply.", "cell": {"atoms": "In60 Zn12 O102", "side_Å": 13.3, "film's_density_g/cm³": 6.63}, "site": "cell 1, site 146, an O that was chosen beside its cell's widest void", "cell's_gap_eV": {"r²SCAN": 0.87, "HSE06": 1.89, "DD-PBE0": 2.52, "HISS": 2.82, "HSE06, relaxed": 1.94}, "charges": [{"charge": "0", "starting_structures": "33, of which 2 went to another place or bonding", "hydrogen_is": "one H on metal and a hydroxyl", "hydrogen": [{"nearest_O_Å": 0.97, "next_O_Å": 2.86, "between_those_O_Å": 3.54, "nearest_O's_metals": "In at 2.17 Å (5 O), In at 2.30 Å (5 O), In at 2.36 Å (5 O)", "other_H_Å": 2.369, "Bader_charge_e": 0.6}, {"nearest_O_Å": 2.648, "its_metals": "In at 1.83 Å (4 O)", "other_H_Å": 2.369, "Bader_charge_e": -0.45}], "from_the_chosen_site_Å": 2.13, "film's_change": {"furthest_move": "Zn by 0.52 Å", "move_over_0.5_Å": "1 Zn", "bonds_made": "1 Zn–O"}, "atoms_within_3.5_Å_xyz": "H -0.43 0.53 0.97; H 0.43 -0.53 -0.97; O -1.14 0.89 1.52; In 2.00 -1.27 -0.37; Zn -1.68 -0.39 -2.00; O 1.73 -1.18 1.73; Zn 1.24 1.28 -2.12; O -0.80 1.27 -2.47; O -1.66 -2.20 -1.35; O 1.24 2.71 -0.82; O 2.87 0.58 -1.22; In -3.00 1.48 0.59; O -3.35 -0.07 -0.81", "H's_wavenumbers_cm⁻¹": [3679, 1401, 733, 718, 661, 483], "formation_energy_eV": {"r²SCAN": -0.47, "HSE06": -0.46, "DD-PBE0": -0.46, "HISS": -0.55, "HSE06, relaxed": -0.44}, "a_lower_form_one_hop_away": {"hop": "the proton moves to another O", "barrier_in_r²SCAN_eV": 0.6, "formation_energy_eV": {"r²SCAN": -0.57, "HSE06": -0.57, "DD-PBE0": -0.57, "HISS": -0.64, "HSE06, relaxed": -0.56}}, "to_add_for_a_free_energy_eV": {"for its H, against 0.05 bar of H₂": {"100 °C": 0.7, "250 °C": 0.94, "400 °C": 1.17}}}], "notes": ["At charge 0, it settled outside the places or the bonding that were searched, and the values are for where it went."], "note_on_the_runs": "A run of rough relaxations has up to four, with the time of all and the steps of the longest.", "run_times": ["rough r²SCAN relaxations of a search, in our DFT code, 10 runs (174 to 176 atoms): 67 to 1,000 s each on 8 vCPUs (AMD EPYC).", "relaxations with a learned potential, and not DFT (176 atoms): 7 s on one shared H100.", "rough r²SCAN relaxations of a search, in our DFT code (174 atoms): 136 s on 4 vCPUs (Intel Xeon).", "r²SCAN relaxation and single point, in our DFT code, 2 runs (174 to 176 atoms): 183 to 325 s each on 8 vCPUs (AMD EPYC, Intel Xeon).", "single points in HSE06, DD-PBE0, HISS, with the search for lower states, in our DFT code (176 atoms): 799 s on 16 vCPUs (AMD EPYC).", "HSE06 relaxation and single point, in our DFT code (176 atoms): 27 s on one H100.", "r²SCAN force constants by finite differences, in our DFT code (176 atoms): 929 s on 8 vCPUs (Intel Xeon).", "the molecule H₂ in each method, in our DFT code (2 atoms): 63 s on one H200.", "rough r²SCAN relaxations of a search, in our DFT code (174 atoms): 17 s on one H200.", "r²SCAN relaxation and single point, in our DFT code (174 atoms): 19 s on one H200.", "single points in HSE06, DD-PBE0, HISS, with the search for lower states, in our DFT code (174 atoms): 64 s on one H200.", "HSE06 relaxation and single point, in our DFT code (174 atoms): 21 s on one H200.", "single points in r²SCAN, HSE06, DD-PBE0, HISS, with the search for lower states, in our DFT code (174 atoms): 143 s on one H200.", "single points in HSE06, with the search for lower states, in our DFT code (174 atoms): 45 s on one H200."]}